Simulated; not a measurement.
{"formula": "Au3Ga", "space_group": "I4/mcm", "property": "band gap", "method": {"name": "HSE06, without phonons or spin–orbit coupling", "program": "dft", "known_error": "In our tests HSE06 closed several narrow gaps, of up to 0.3 eV, and an optical one of 0.75 eV. A zero can also be false where the real crystal has a lower symmetry."}, "values": {"band_gap_eV": 0.0, "band_gap_with_spin_orbit_eV": null}, "structure": {"cell": {"a": 5.555, "c": 8.946}, "sites": [["Au", "4a", 0, 0, 0.25], ["Au", "8h", 0.1818, 0.6818, 0], ["Ga", "4b", 0, 0.5, 0.25]], "relaxed_in": "r²SCAN", "starting_structure": "a calculated one from the Alexandria database"}, "ground_state": {"method": "r²SCAN", "program": "dft", "energy_above_hull_meV_per_atom": 59, "band_gap_eV": 0.0, "band_gap_with_spin_orbit_eV": 0.0, "magnetic_order": "none"}, "notes_on_the_results": {"notes": ["HSE06 with spin–orbit coupling wasn't run, since so plain a metal would have no gap with it either.", "The remaining notes are on the crystal's structure and ground state.", "Another structure of this formula, one from Alexandria in space group Cmcm, lies 37 meV per atom below the crystal."]}, "run_times": {"this_property": ["HSE06 single point with band energies (8 atoms, 5×5×5 k-mesh, bands at 10 k-points): 15 s on 16 vCPUs (AMD EPYC)."]}}